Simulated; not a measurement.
{"formula": "Y2NiIr4Si3", "space_group": "P-4m2", "property": "surface energy and work function", "of": {"face": "(1 0 0)", "terminations": ["YNiIr2Si, with YIr2Si2 at 2.04 Å beneath it as cut", "YIr2Si2, with YNiIr2Si at 2.04 Å beneath it as cut"]}, "method": {"name": "r²SCAN on a slab", "program": "dft", "known_error": "In our r²SCAN tests on four faces of Fe and Ni, work functions were 0.25 to 1.0 eV too low, and Fe's mean surface energy matched measurement; other magnets' are untested."}, "notes": ["The slab was started in the crystal's magnetic order, and no other was tried at the face.", "The surface stress is rough: in our test on one face of a metal, it went from 0.8 to 1.9 N/m with the mesh and the thickness.", "The moments are sizes, for each element's outermost atoms, however deep those lie. Each is within a sphere whose radius is about 0.4 of its atom's shortest bond, so a change in that bond at the face changes the value by that alone.", "The cut breaks 14.9 Y–Ir (3.09 to 3.23 Å), 12.4 Y–Si (3.13 to 3.17 Å), 7.4 Ir–Si (2.41 to 2.42 Å), 5.0 Ir–Ir (2.88 Å), 5.0 Ni–Si (2.88 Å), 2.5 Ni–Ir (2.42 Å) and 2.5 Y–Ni (3.17 Å) bonds per nm², for the two new faces together.", "The slab's two sides differ, so its energy and stress are their means, and any pair of numbers is in the order of the terminations.", "The slab is bare and stoichiometric. A learned potential (PET-OMat) chose its cut and starting positions, from which r²SCAN relaxed it, with its middle held. A reconstruction may have been missed, and no other thickness was tried.", "The values leave out spin–orbit coupling."], "caution": "The crystal's structure or ground state is in some doubt; see the notes after the results.", "structure": {"cell": {"a": 4.078, "c": 9.885}, "sites": [["Y", "2g", 0, 0.5, 0.2461], ["Ni", "1a", 0, 0, 0], ["Ir", "1c", 0.5, 0.5, 0.5], ["Ir", "1d", 0, 0, 0.5], ["Ir", "2g", 0, 0.5, 0.8674], ["Si", "1b", 0.5, 0.5, 0], ["Si", "2g", 0, 0.5, 0.63]], "relaxed_in": "r²SCAN", "starting_structure": "a calculated one from the Alexandria database", "slab": {"atoms": 60, "thickness_A": 12.2, "surface_cell": {"a": 4.08, "b": 19.77, "gamma": 90.0}}}, "values": {"mean_surface_energy_J_per_m2": 2.01, "work_function_eV": [4.2, 4.29], "mean_tensile_surface_stress_averaged_over_directions_N_per_m": 2.0, "outer_atoms_move_out_from_slab_middle_A": [{"Y": -0.18, "Ni": -0.12, "Ir": -0.09, "Si": 0.15}, {"Y": -0.2, "Ir": {"least": -0.14, "greatest": 0.16}, "Si": {"least": -0.04, "greatest": 0.12}}], "moment_within_spheres_of_topmost_atoms_μB": [{"Ni": 0.12}, {"Ni": 0.72}], "their_moment_within_spheres_in_the_crystal_μB": [{"Ni": 0.4}, {"Ni": 0.4}]}, "ground_state": {"method": "r²SCAN", "program": "dft", "energy_above_hull_meV_per_atom": 32, "magnetic_order": "antiferromagnetic", "kind_of_order_is_decided_in_this_method": false}, "notes_on_the_results": {"notes": ["The remaining notes are on the crystal's structure and ground state.", "The magnetic order is undecided, since the lowest states are too close to rank with confidence. DFT often gives a metal weak moments that the real one lacks, so this one's may not be real."]}, "run_times": {"this_property": ["The learned potential PET-OMat, first guess at the structure, which DFT may not use (20 atoms): 12 s on 4 vCPUs (AMD EPYC).", "The learned potential PET-OMat, screening and relaxations of candidate slabs, 4 runs: from 38 s (at most 96 atoms, 1 face) to 2.6 min (at most 116 atoms, 3 faces) on 16 vCPUs, summing to 6.2 min.", "r²SCAN relaxation in a fixed cell (100 atoms, 14 k-points, spin-polarised, cell with vacuum, 6 steps): 4.5 min on 32 vCPUs (AMD EPYC).", "r²SCAN relaxation in a fixed cell, 2 runs (spin-polarised, cell with vacuum): 41 s (20 atoms, 81 k-points, 4 steps) and 8.6 min (60 atoms, 18 k-points, 8 steps) on 16 vCPUs (AMD EPYC).", "r²SCAN single point, 6 runs (spin-polarised): from 95 s (20 atoms, 196 k-points, cell with vacuum) to 20 min (100 atoms, 30 k-points, cell with vacuum) on 16 vCPUs (Intel Xeon), summing to 48 min.", "Together these used 19 vCPU-hours.", "These runs were for 3 cuts of its faces together."]}}